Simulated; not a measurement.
{"fragment": "CN", "formula": "CN", "covered_by": "Si*, 24 in the cell, or 15.3 a nm²", "face": "IrSi(011)", "about": "Part of a network of reactions for the thermal atomic layer deposition of IrSi on itself. The slab was cut from the crystal at rev-vdW-DF2's lattice (a = 5.556, b = 3.295, c = 6.265 Å), and is 7.4 Å thick, with its lowest 50% of atoms held and Si outermost. In rev-vdW-DF2 it had the lowest surface energy, by only 1 to 3%, of 38 endings of 9 low-index faces that aren't polar, each in its smallest cell, at chemical potentials midway between those of the film's equilibria with its two neighbouring solids. In rev-vdW-DF2's tests of this slab with Cl, CO and an adatom, a finer k-mesh than the energies' moved an energy of adsorption by up to 0.03 eV (1.6%), and more held layers by 0.07 eV (4.1%), where the percentages are of those energies' mean size.", "method": "Plane-wave PAW DFT in our DFT code. rev-vdW-DF2 made the structures and vibrations, from starts that learned potentials proposed, and r²SCAN+rVV10, optB88-vdW and RPBE are single points on those structures. optB88-vdW is close kin to rev-vdW-DF2, so their agreement shows little. RPBE has no dispersion, so it binds large fragments too weakly, to the slab and to each other. A star marks what is adsorbed. Energies are electronic, with no zero-point energy unless they say so. PET-MAD ran with D3 dispersion. The slab is Ir48Si48, with its lowest 48 atoms held, in a cell of 1.57 nm² by 27.5 Å, with a dipole correction. Its k-mesh is 2×2 shifted for structures and 2×2 shifted for energies, which are extrapolated from a Gaussian smearing of 0.2 eV. Each energy had a search for lower electronic states. rev-vdW-DF2's also tested for a magnet, and the other methods have spin only where it found one. In a bond or a structure the slab's atoms are marked (s) and the layer's (l), and z is from the slab's highest atom under the layer alone. Atoms count as bonded within 1.22 times the sum of their covalent radii plus 0.1 Å, and hollows of different stacking aren't told apart. Wavenumbers are with the slab held still, so by the reduced mass the stretch of a bond to one of its atoms is too low, by up to about half where that atom is much the lighter. The layer is held still too, so the stretch of a heavy atom's bond to one of its light atoms can be several times too low. The layer serves as the surface. Its atoms stay near their places in the lowest arrangement found in which all touch the slab, and none of the slab's moves by over about 1.8 Å. Each energy is taken against that layer alone. Whatever the equation names is added to the whole layer. Whether such a layer would form, or last at a process's temperature, isn't tested here.", "the_layer_alone_in_rev-vdW-DF2": {"copies_by_their_bonds": {"Si to 2 Ir and 1 Si": 7, "Si to 1 Si": 7, "Si to 1 Ir and 1 Si": 6, "Si to 1 Ir and 2 Si": 3, "Si to 2 Ir": 1}, "contacts_of_bonding_length_between_copies": {"Si–Si": 36}}, "known_errors": ["Against 9 binding energies of H, O and small molecules on Ru, Rh and Ir, derived from measurements, the mean absolute error was 0.33 eV (29% of the mean size) in rev-vdW-DF2, 0.49 (43%) in r²SCAN+rVV10, 0.33 (29%) in optB88-vdW and 0.29 (25%) in RPBE. In rev-vdW-DF2, all of them were too strong. RPBE's error is mostly that of NH₃ and two alkanes, which it binds too weakly or not at all. In rev-vdW-DF2, 7 differences between them of over 0.2 eV (0.61 on average) were 25% off, and 100% had the right sign. So rev-vdW-DF2 missed our pass mark (0.2 eV and 25%, with differences under 50% off and 85% right in sign). Trends between faces are barely tested. No measured case had a halogen, a precursor or a large ligand, or was on Mo or a compound.", "That check is of clean faces. Among spectators only two values were checked, water's binding among O on Ru and CO's barrier to burning among O on Rh (with 0.44 of a layer, against the measured 0.5), and the mean absolute error was 0.18 eV (20% of the mean size) in rev-vdW-DF2, 0.33 (37%) in r²SCAN+rVV10, 0.18 (21%) in optB88-vdW and 0.27 (30%) in RPBE. These are too few for a pass.", "A lower arrangement may exist. A fragment that is no step's reactant has seldom had such a start.", "Of 161 random states and tops on covered faces, a search twice as long from another seed found one lower by over 0.1 eV for 29 (18%), by 1.12 eV at most, and only a higher one for 25. It found one for 1 of the 2 that had none.", "In 14 random cases with no spin in the narrower cells, VASP's r²SCAN+rVV10 gave the saddles' heights over their two ends within 0.008 eV of this program's on average (1.0% of their mean size), and 0.04 eV at worst."], "search": "The learned potential PET-MAD relaxed 40 starts, and then 16 changes to the lowest. Another learned potential relaxed the lowest again, with more starts. DFT relaxed 5 of the proposed structures.", "reaction": "CH4(g) + NH3(g) → CN* + 3.5 H2(g)", "its_energy_eV": {"covered": {"rev-vdW-DF2": 2.19, "r²SCAN+rVV10": 2.39, "optB88-vdW": 2.03, "RPBE": 2.45, "range": "0.42 eV, 19% of their mean size (0.36 eV without RPBE)", "signs": "agree"}, "clean": {"rev-vdW-DF2": 2.37, "r²SCAN+rVV10": 2.66, "optB88-vdW": 2.27, "RPBE": 2.85}}, "rise_from_the_clean_face_eV": {"rev-vdW-DF2": -0.17, "r²SCAN+rVV10": -0.27, "optB88-vdW": -0.24, "RPBE": -0.4, "range": "0.23 eV, 85% of their mean size (0.10 eV without RPBE)", "signs": "agree"}, "in_rev-vdW-DF2": {"bonded": "C to 1 Si", "bonded_on_the_clean_face": "C to 1 Ir; N to 1 Si", "bonds_to_the_slab_Å": {"C1–Si(l)": [1.85]}, "own_bonds_Å": {"C1–N2": 1.17}, "bader_charge_e": -0.86, "bader_charges_e": {"C1": 0.25, "N2": -1.11}, "work_function_eV": {"the_layer_alone": 4.74, "with_it": 5.11}, "structure_Å": "C1 0.00 0.00 3.74; N2 -0.60 0.27 4.70; Si(l) 0.85 -0.39 2.14"}, "doubts": ["Some of these results are doubtful; see the notes after them."], "notes_on_the_results": {"doubts": ["The layer itself may not last. In rev-vdW-DF2 a structure of it in which a copy rose out of contact with the slab lay 0.23 eV lower, and was set aside."]}, "run_times": ["a search for a fragment's layers with the learned potential PET-MAD (132 atoms): 5,184 s on 16 vCPUs (AMD EPYC).", "anneals by molecular dynamics, and relaxations with a learned potential, and not DFT (120 atoms): 86 s on one shared H100.", "relaxations with a learned potential, and not DFT, 2 runs (120 to 122 atoms): 2 to 11 s each on one shared H100.", "rev-vdW-DF2 relaxation of a slab in our DFT code, 10 runs (120 to 122 atoms): 141 to 503 s each on 16 vCPUs (AMD EPYC, Intel Xeon).", "rev-vdW-DF2 single point on a slab in our DFT code, with a search for lower electronic states, 4 runs (120 to 122 atoms): 59 to 777 s each on 16 vCPUs (AMD EPYC, Intel Xeon).", "a search for a fragment's poses with the learned potential PET-MAD (122 atoms): 256 s on 16 vCPUs (AMD EPYC).", "r²SCAN+rVV10 single point on a slab in our DFT code, with a search for lower electronic states, 2 runs (120 to 122 atoms): 219 to 376 s each on 16 vCPUs (AMD EPYC, Intel Xeon).", "optB88-vdW single point on a slab in our DFT code, with a search for lower electronic states, 2 runs (120 to 122 atoms): 64 to 71 s each on 16 vCPUs (AMD EPYC, Intel Xeon).", "RPBE single point on a slab in our DFT code, with a search for lower electronic states, 2 runs (120 to 122 atoms): 44 to 157 s each on 16 vCPUs (AMD EPYC, Intel Xeon).", "rev-vdW-DF2 force constants of an adsorbate by finite differences in our DFT code (122 atoms): 718 s on 16 vCPUs (Intel Xeon)."]}